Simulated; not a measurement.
{"formula": "BaAgVS4", "space_group": "P2_1/m", "property": "effective masses", "method": {"name": "r²SCAN+rVV10 without spin–orbit coupling or phonons, as the bare bands' conductivity masses, averaged over each edge's carriers at 300 K", "program": "The DFT code and BoltzTraP2 26.3.1", "known_error": "In our tests against HSE06 with spin–orbit coupling, r²SCAN's mean masses were 8% off for the electrons of 12 semiconductors and 13% off for the holes of nine, which were mostly too light."}, "notes": ["A carrier's mass is the harmonic mean over directions.", "The distance to the next band is the least at one k-point, among the states within 0.1 eV of the edge.", "Coordinates of k are in the reciprocal axes of the conventional cell.", "The remaining notes are on the crystal's structure and ground state.", "r²SCAN+rVV10 puts Cu's and Ag's filled d levels too high, so such a compound's gap is typically 0.6 to 1.1 eV too narrow, and can close."], "structure": {"cell": {"a": 5.778, "b": 6.878, "c": 8.759, "beta": 108.04}, "sites": [["Ag", "2e", 0.2259, 0.25, 0.3926], ["Ba", "2e", 0.2239, 0.25, 0.9088], ["V", "2e", 0.6829, 0.25, 0.3019], ["S", "2e", 0.8362, 0.25, 0.1017], ["S", "2e", 0.9286, 0.25, 0.5396], ["S", "4f", 0.4545, -0.0018, 0.2687]], "relaxed_in": "r²SCAN+rVV10", "starting_structure": "a calculated one from the Alexandria database"}, "values": {"electron_mass_mₑ": 1.9, "electron_masses_by_direction_mₑ": {"along b": 1.7, "at 17° from a": 1.8, "at 17° from the normal to the ab plane": 2.2}, "electron_density_of_states_mass_mₑ": 1.7, "effective_density_of_conduction_states_at_300_K_per_cm3": 5.8e+19, "conduction_bottom_at": "Γ", "distance_to_the_next_conduction_band_eV": 0.08, "hole_mass_mₑ": 1.4, "hole_masses_by_direction_mₑ": {"at 4° from the normal to the bc plane": 0.91, "along b": 1.6, "at 4° from c": 2.6}, "hole_density_of_states_mass_mₑ": 2.4, "effective_density_of_valence_states_at_300_K_per_cm3": 9.2e+19, "valence_top_at": "near k = (0.5, 0.08, 0)", "distance_to_the_next_valence_band_eV": 0.0}, "ground_state": {"method": "r²SCAN+rVV10", "program": "dft", "energy_above_hull_meV_per_atom": 45, "magnetic_order": "none"}, "run_times": {"this_property": ["r²SCAN+rVV10 single point with band energies, 6 runs (14 atoms, 30 k-points): from 9 s (bands at 52 k-points) to 23 s (bands at 320 k-points) on 16 vCPUs (AMD EPYC), summing to 1.8 min.", "r²SCAN+rVV10 single point with band energies (14 atoms, 30 k-points, bands at 1 k-point): 9 s on 4 vCPUs (AMD EPYC).", "BoltzTraP2, band interpolation and Boltzmann transport (14 atoms, 8 bands, 658 irreducible k-points): 16 s on 4 vCPUs (Intel Xeon).", "Together these used 30 vCPU-minutes."]}}